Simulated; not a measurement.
{"formula": "In2Te3", "space_group": "Cc", "property": "Seebeck coefficient against doping and temperature", "of": {"carriers": "electrons"}, "method": {"name": "Boltzmann equation at a constant relaxation time, on r²SCAN's bands with spin–orbit coupling and without rVV10", "program": "The DFT code and BoltzTraP2 26.3.1", "known_error": "In our tests on 18 doped crystals with gaps under 1 eV in r²SCAN, it missed 76 measured coefficients by 24 μV/K in the median, and nine in ten by under 100."}, "notes": ["BoltzTraP2 interpolated the bands from 183 k-points that symmetry leaves distinct, and misses further points near the edges by about 1 meV.", "Each mass is that of one parabolic band with as many electrons and the same conductivity or Seebeck coefficient. Those are of the electrons alone, and count the undoped crystal's own among them.", "The values without an axis are for grains of all orientations side by side. In so low a symmetry the axes are the conductivity's principal ones, which are found anew at each doping and temperature.", "While one sign of carrier conducts, the coefficient depends on how the relaxation time changes with energy, and not on its length. The second set of values has scattering in proportion to the density of states, which in doped crystals missed measurements by more, nearly always falling short, and sometimes had the wrong sign.", "Doping only moves the Fermi level in the static crystal's bands, which is crude at 10²¹ per cm³. Phonon drag and polarons are left out, and whether the crystal can be so doped or so heated isn't calculated.", "The remaining notes are on the crystal's structure and ground state.", "Without spin–orbit coupling, a narrow gap in r²SCAN+rVV10 of a compound of Sb, Te, Hg or Tl can be too wide as well as too narrow.", "With spin–orbit coupling a gap in r²SCAN+rVV10 is usually too narrow, so it needn't be nearer the real one than the gap without."], "caution": "Some of these results are doubtful; see the notes after them.", "structure": {"cell": {"a": 13.137, "b": 7.614, "c": 8.373, "beta": 120.33}, "sites": [["In", "4a", 0, 0.0663, 0], ["In", "4a", 0.1612, 0.4068, 0.4978], ["Te", "4a", 0.0127, 0.4236, 0.1094], ["Te", "4a", 0.2194, 0.0806, 0.6531], ["Te", "4a", 0.3605, 0.3752, 0.1109]], "relaxed_in": "r²SCAN+rVV10", "starting_structure": "a calculated one from the Open Quantum Materials Database"}, "values": {"net_doping_per_cm3": [1e+18, 1e+19, 1e+20, 1e+21], "seebeck_coefficient_microvolt_per_K": {"300 K": [-239, -96, -83, -59], "600 K": [-395, -234, -167, -100], "900 K": [-490, -374, -240, -130]}, "seebeck_coefficient_with_scattering_by_density_of_states_microvolt_per_K": {"300 K": [-178, -28, 25, -5], "600 K": [-278, -99, 15, 28], "900 K": [-363, -191, -35, 31]}, "seebeck_coefficient_by_axis_microvolt_per_K": {"best conducting": {"300 K": [-230, -91, -78, -64], "600 K": [-406, -245, -181, -103], "900 K": [-507, -384, -254, -132]}, "second": {"300 K": [-244, -91, -88, -63], "600 K": [-364, -254, -168, -105], "900 K": [-551, -396, -244, -133]}, "third": {"300 K": [-244, -106, -81, -39], "600 K": [-415, -197, -144, -83], "900 K": [-393, -330, -208, -119]}}, "conductivity_over_relaxation_time_1e18_per_ohm_m_s": {"300 K": [0.19, 1.5, 8.7, 42], "600 K": [0.13, 1.1, 7.0, 39], "900 K": [0.086, 0.7, 5.5, 35]}, "conductivity_over_relaxation_time_by_axis_1e18_per_ohm_m_s": {"best conducting": {"300 K": [0.21, 1.6, 10, 54], "600 K": [0.13, 1.2, 8.1, 49], "900 K": [0.094, 0.77, 6.4, 44]}, "second": {"300 K": [0.18, 1.5, 9.9, 47], "600 K": [0.13, 1.1, 8.0, 45], "900 K": [0.091, 0.77, 6.2, 40]}, "third": {"300 K": [0.17, 1.4, 6.0, 24], "600 K": [0.13, 1.0, 4.9, 22], "900 K": [0.074, 0.56, 3.8, 20]}}, "undoped_seebeck_coefficient_microvolt_per_K": {"600 K": -358, "900 K": -238}, "undoped_seebeck_coefficient_with_scattering_by_density_of_states_microvolt_per_K": {"600 K": -603, "900 K": -393}, "undoped_seebeck_coefficient_by_axis_microvolt_per_K": {"best conducting": {"600 K": -94, "900 K": -16}, "second": {"600 K": -484, "900 K": -293}, "third": {"600 K": -621, "900 K": -484}}, "undoped_conductivity_over_relaxation_time_1e18_per_ohm_m_s": {"600 K": 0.0018, "900 K": 0.039}, "undoped_conductivity_over_relaxation_time_by_axis_1e18_per_ohm_m_s": {"best conducting": {"600 K": 0.0023, "900 K": 0.047}, "second": {"600 K": 0.0017, "900 K": 0.037}, "third": {"600 K": 0.0015, "900 K": 0.034}}, "undoped_carriers_of_each_sign_per_cm3": {"600 K": 1e+16, "900 K": 3.7e+17}, "fermi_level_above_the_conduction_band_bottom_eV": {"300 K": [0.0, 0.1, 0.26, 0.42], "600 K": [-0.09, 0.05, 0.21, 0.4], "900 K": [-0.23, -0.06, 0.14, 0.37]}, "conductivity_mass_in_electron_masses": {"300 K": [0.15, 0.19, 0.32, 0.67], "600 K": [0.22, 0.25, 0.4, 0.73], "900 K": [0.38, 0.4, 0.51, 0.81]}, "seebeck_mass_in_electron_masses": {"300 K": [0.13, 0.16, 0.62, 2.0], "600 K": [0.23, 0.3, 0.77, 1.8], "900 K": [0.56, 0.62, 0.96, 1.7]}, "highest_power_factor_over_relaxation_time_1e10_W_per_m_K2_s": {"300 K": 16, "600 K": 39, "900 K": 59}, "doping_at_that_power_factor_per_cm3": {"300 K": 7e+20, "600 K": 8e+20, "900 K": 8e+20}, "seebeck_coefficient_at_that_power_factor_microvolt_per_K": {"300 K": -70, "600 K": -111, "900 K": -140}, "with_a_coefficient_of_at_least_100_microvolt_per_K": {"highest_power_factor_over_relaxation_time_1e10_W_per_m_K2_s": {"300 K": 1.4}, "doping_at_that_power_factor_per_cm3": {"300 K": 9e+18}, "seebeck_coefficient_at_that_power_factor_microvolt_per_K": {"300 K": -100}}, "gap_of_these_bands_eV": 0.75}, "ground_state": {"method": "r²SCAN+rVV10", "program": "dft", "energy_above_hull_meV_per_atom": 7, "magnetic_order": "none"}, "notes_on_the_results": {"notes": ["The undoped crystal's own electrons and holes change the coefficient by 10 μV/K or more up to 10¹⁸ per cm³ at 900 K, and the second set's often at heavier doping and lower temperature too. Those values hang on the gap, and on giving electrons and holes the same relaxation time. r²SCAN usually makes a gap too narrow. HSE06 gives these bands a gap of 1.03 eV.", "The bands have a gap of 0.75 eV, against a gap of 0.89 eV without spin–orbit coupling.", "Within 0.3 eV of their bottom, the conduction bands have minima at Γ (one valley), at Γ (one valley, 0.18 eV higher) and at a point near k = (0.77, 0.4, −0.25) (4 valleys, in one spin–orbit branch, 0.28 eV higher). Here k is in the reciprocal axes of the conventional cell. Valleys with a barrier of under 15 meV between them count as one. Where the coupling parts the spins, a valley that is named for a point may lie beside it.", "The undoped values hang on the gap, and the coefficient above all on the assumption that electrons and holes have the same relaxation time. At 600 K they hold only for a perfect crystal, since a real one's defects can outnumber so few carriers. At 300 K the gap is too wide for the sums to give them.", "The highest power factor is sought among the dopings of 10¹⁷ to 10²¹ per cm³ that give the coefficient the carriers' own sign, and leave the Fermi level within 0.5 eV of the gap. At 300 K its coefficient is under 100 μV/K in size, so the carriers' own conduction of heat would leave a poor thermoelectric.", "The remaining notes are on the crystal's structure and ground state.", "The crystal lies 7 meV per atom above another structure of this formula, one from our own calculations in space group Cc too but with its atoms arranged differently."]}, "run_times": {"this_property": ["r²SCAN single point, 2 runs (10 atoms): 13 s (3×3×3 k-mesh) and 37 s (5×5×5 k-mesh) on 4 vCPUs (AMD EPYC).", "r²SCAN single point with band energies (10 atoms, 64 k-points, bands at 116 k-points): 25 s on 16 vCPUs (AMD EPYC).", "r²SCAN single point with band energies (10 atoms, 64 k-points, bands at 5 k-points): 23 s on 4 vCPUs (AMD EPYC).", "r²SCAN+SOC single point with band energies, 4 runs (10 atoms, 60 k-points): from 24 s (bands at 5 k-points) to 68 s (bands at 126 k-points) on 16 vCPUs (AMD EPYC), summing to 2.8 min.", "BoltzTraP2, band interpolation and Boltzmann transport (10 atoms, 16 bands, 183 irreducible k-points): 19 s on 4 vCPUs (Intel Xeon).", "BoltzTraP2, band interpolation and search for valleys (10 atoms, 16 bands, 183 irreducible k-points): 11 s on 4 vCPUs (Intel Xeon).", "Together these used 59 vCPU-minutes."]}}